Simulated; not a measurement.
{"title": "The residual resistivity of Rh (fcc) with Ru on sites of Rh, 12.0 for each 100 of all its sites", "composition, at.%": {"Rh": 88.0, "Ru": 12.0}, "the perfect crystal": "Rh (fcc), Fm-3m (225)", "series": ["The residual resistivity of Rh (fcc) with Ru on sites of Rh", "The residual resistivity of Rh (fcc) with defects, about 12 for each 100 of all the crystal's sites", "The residual resistivity of metals with Ru on sites of the host, about 12 for each 100 of all the crystal's sites"], "method": "The Kubo–Greenwood formula, summed by our own script on the levels and velocities of plane-wave PAW DFT in VASP 6.6.1, in r²SCAN, PBEsol and LDA, all on structures that PBEsol relaxed at 400 eV on 2×2×2 k-points. Each method has one self-consistent run on each cell, on 8 other inequivalent k-points, at 400 eV, with a Gaussian smearing of 0.1 eV and the PBE PAW datasets Ru and Rh. The runs have no spin, and no moments were tried. A periodic cell conducts perfectly by itself, so each one's conductivity, as a mean over directions, was summed with an added scattering rate η of 0.1 to 0.5 eV (a Lorentzian's half width), and fitted to 1/(ρ + aη) + cη. The result is the cells' mean ρ, and the extrapolation is our own. The atoms are at rest, so it leaves out phonons, as well as grain boundaries, surfaces, spin–orbit coupling and localisation beyond the cell.", "structures found by": "Three supercells of different shapes each had 208 Rh sites. In each, 25 random Rh atoms were replaced by Ru. Each cell was shaken and relaxed on the learned potential PET-MAD, and PBEsol then relaxed its atoms and its cell. The disorder is frozen in, and wasn't annealed. We didn't calculate whether the crystal would hold so much, or would hold it in this form, so a real film may instead have other defects, clusters or a second phase.", "our tests": "We compared about 680 of our results with about 3 defects for each 100 sites, in PBEsol, with the dilute limit by another method and program, which they needn't match exactly. In hosts with ample carriers, about 530 defects with no spin gave a median of 0.99 times that limit, with four fifths between 0.78 and 1.22 times, and all between 0.3 and 2.5. Another 70 weak scatterers, whose limit is under 5 µΩ·cm, gave 0.8 to 2.3 times, and 34 that were run with spin 0.2 to 1.9. In semimetals and other hosts with few carriers, 46 gave 0.1 to 3.3 times. That leaves out the cases that we call unresolved and ten whose guests lay in another place, and no larger amount was compared. The functionals share these errors, so their spread is no bound on them.", "lab check": "This method narrowly passed its lab check on crystals. r²SCAN (or PBEsol, for three with moments) was off by a factor of 1.32 on average, where our limit for passing is 1.35, against the measured residual resistivities of 21 crystals with 2 to 26% of vacancies or solutes. It gave 0.6 to 1.3 times the measured value, but 3.5 times for one nitride whose perfect crystal is unstable. It put in the right order all ten pairs that differ only in amount, and whose measured values differ by over 20%. None had interstitials or exchanged atoms, and none was of NiAl, TiN, Ru, Mo, Rh or Ir.", "results": {"r²SCAN": {"the residual resistivity, in µΩ·cm": 5.3, "the same from each cell alone, µΩ·cm": [5.0, 5.3, 5.6], "the same from η of 0.2 to 0.6 eV, µΩ·cm": 5.9, "the same for the perfect crystal, which should give zero, µΩ·cm": 0.3, "states at the Fermi level, per eV and atom": 1.1, "the perfect crystal's states there": 1.1}, "PBEsol": {"the residual resistivity, in µΩ·cm": 5.0, "the same from each cell alone, µΩ·cm": [4.9, 4.9, 5.4], "the same from η of 0.2 to 0.6 eV, µΩ·cm": 5.7, "the same for the perfect crystal, which should give zero, µΩ·cm": 0.3, "states at the Fermi level, per eV and atom": 1.1, "the perfect crystal's states there": 1.2}, "LDA": {"the residual resistivity, in µΩ·cm": 5.0, "the same from each cell alone, µΩ·cm": [4.8, 4.8, 5.4], "the same from η of 0.2 to 0.6 eV, µΩ·cm": 5.7, "the same for the perfect crystal, which should give zero, µΩ·cm": 0.3, "states at the Fermi level, per eV and atom": 1.1, "the perfect crystal's states there": 1.2}}, "the methods' range, as % of their mean": 6, "the resistivity over the number of defects for each 100 of all the sites, µΩ·cm": {"r²SCAN": 0.44, "PBEsol": 0.42, "LDA": 0.42}, "each element's rough share of the states at the Fermi level within the atoms' spheres, in r²SCAN, %": {"Rh": 88, "Ru": 12}, "the relaxed cells, in PBEsol": {"density, g/cm³": 12.7, "the perfect crystal's density, g/cm³": 12.7, "swelling over the perfect crystal with as many sites, % by volume (unsure by 0.5 points or more)": -0.2, "the largest principal strain of any cell against the perfect crystal, at equal volumes, % (unsure by up to 2 points)": 0.1, "rms move of the atoms from their sites, Å": 0.02, "shortest and typical distance from an atom of the first element to the nearest of the second, Å": {"Ru–Ru": [2.61, 2.64], "Ru–Rh": [2.62, 2.64], "Rh–Rh": [2.62, 2.65]}}, "the first cell": {"vectors, Å": [[3.777, -9.423, 9.433], [3.775, -7.543, -11.323], [13.2, 5.649, 0.002]], "atoms, Å": [["Ru", 15.08, -13.2, -1.87], ["Ru", 18.88, -9.44, -1.88], ["Ru", 15.1, -11.34, -0.01], ["Ru", 7.52, -5.66, -9.43], ["Ru", 5.66, -9.43, -7.52], ["Ru", 11.31, -3.76, -7.56], ["Ru", 5.67, -11.3, -5.69], ["Ru", 15.08, -5.65, -1.88], ["Ru", 9.46, -13.21, -0.01], ["Ru", 5.67, -7.56, -5.66], ["Ru", 7.54, -9.42, -1.89], ["Ru", 13.2, -9.43, 3.77], ["Ru", 5.67, -5.65, -3.77], ["Ru", 9.42, -3.76, -1.87], ["Ru", 16.98, -3.78, 5.66], ["Ru", 18.84, -7.54, 3.77], ["Ru", 5.67, -3.78, -1.89], ["Ru", 7.57, -1.9, -1.88], ["Ru", 9.42, -0.01, -1.87], ["Ru", 3.78, -7.54, 0.0], ["Ru", 9.42, -1.89, -0.05], ["Ru", 9.44, -7.54, 5.66], ["Ru", 11.32, -5.66, 5.66], ["Ru", 13.2, -3.79, 5.67], ["Ru", 11.32, 3.76, -0.01], ["Rh", 16.97, -3.78, -9.43], ["Rh", 16.99, -5.65, -7.54], ["Rh", 16.98, -7.53, -5.66], ["Rh", 15.1, -11.34, -3.78], ["Rh", 16.99, -9.45, -3.77], ["Rh", 18.86, -7.56, -3.77], ["Rh", 16.97, -11.33, -1.87], ["Rh", 11.33, -5.64, -9.44], ["Rh", 13.19, -3.77, -9.44], ["Rh", 15.08, -1.9, -9.46], ["Rh", 9.43, -9.43, -7.54], ["Rh", 11.32, -7.55, -7.55], ["Rh", 13.2, -5.65, -7.55], ["Rh", 15.1, -3.78, -7.54], ["Rh", 9.44, -11.32, -5.66], ["Rh", 11.32, -9.43, -5.67], ["Rh", 13.2, -7.54, -5.66], ["Rh", 15.08, -5.67, -5.67], ["Rh", 17.0, -3.78, -5.67], ["Rh", 9.43, -13.2, -3.78], ["Rh", 11.32, -11.31, -3.78], ["Rh", 13.21, -9.44, -3.78], ["Rh", 15.1, -7.53, -3.77], ["Rh", 16.98, -5.66, -3.78], ["Rh", 9.45, -15.06, -1.87], ["Rh", 11.31, -13.21, -1.87], ["Rh", 13.22, -11.32, -1.87], ["Rh", 15.09, -9.43, -1.88], ["Rh", 16.98, -7.55, -1.89], ["Rh", 16.98, -9.44, -0.02], ["Rh", 18.87, -7.55, -0.01], ["Rh", 5.67, -7.54, -9.44], ["Rh", 9.45, -3.78, -9.44], ["Rh", 7.52, -7.54, -7.55], ["Rh", 9.44, -5.65, -7.57], ["Rh", 13.19, -1.9, -7.56], ["Rh", 15.09, 0.01, -7.54], ["Rh", 7.52, -9.43, -5.66], ["Rh", 9.44, -7.54, -5.67], ["Rh", 11.32, -5.65, -5.67], ["Rh", 13.21, -3.78, -5.68], ["Rh", 15.09, -1.88, -5.66], ["Rh", 7.54, -11.31, -3.77], ["Rh", 9.43, -9.43, -3.77], ["Rh", 11.32, -7.55, -3.77], ["Rh", 13.21, -5.66, -3.76], ["Rh", 15.09, -3.78, -3.76], ["Rh", 7.55, -13.21, -1.88], ["Rh", 9.43, -11.31, -1.88], ["Rh", 11.32, -9.43, -1.88], ["Rh", 13.22, -7.54, -1.89], ["Rh", 16.97, -3.78, -1.88], ["Rh", 7.55, -15.07, 0.0], ["Rh", 11.31, -11.32, 0.0], ["Rh", 13.22, -9.44, 0.0], ["Rh", 15.09, -7.54, -0.01], ["Rh", 16.97, -5.67, -0.01], ["Rh", 13.22, -11.31, 1.89], ["Rh", 15.08, -9.43, 1.9], ["Rh", 16.98, -7.55, 1.89], ["Rh", 3.79, -7.55, -7.54], ["Rh", 5.67, -5.66, -7.55], ["Rh", 7.53, -3.78, -7.56], ["Rh", 7.53, -5.67, -5.66], ["Rh", 9.45, -3.78, -5.68], ["Rh", 11.31, -1.9, -5.67], ["Rh", 13.22, 0.0, -5.67], ["Rh", 5.67, -9.43, -3.78], ["Rh", 7.53, -7.54, -3.78], ["Rh", 9.43, -5.65, -3.77], ["Rh", 11.31, -3.77, -3.76], ["Rh", 13.2, -1.89, -3.79], ["Rh", 15.09, 0.0, -3.78], ["Rh", 5.67, -11.3, -1.88], ["Rh", 9.43, -7.56, -1.89], ["Rh", 11.31, -5.65, -1.89], ["Rh", 13.22, -3.78, -1.89], ["Rh", 15.09, -1.89, -1.87], ["Rh", 7.55, -11.31, -0.01], ["Rh", 9.42, -9.43, -0.02], ["Rh", 11.32, -7.54, 0.0], ["Rh", 13.21, -5.67, -0.01], ["Rh", 15.1, -3.78, -0.01], ["Rh", 7.55, -13.2, 1.89], ["Rh", 9.44, -11.32, 1.87], ["Rh", 11.33, -9.43, 1.9], ["Rh", 13.21, -7.56, 1.89], ["Rh", 15.1, -5.66, 1.89], ["Rh", 16.98, -3.77, 1.88], ["Rh", 15.08, -7.55, 3.78], ["Rh", 16.99, -5.66, 3.79], ["Rh", 3.79, -5.66, -5.65], ["Rh", 5.66, -3.78, -5.65], ["Rh", 7.55, -1.88, -5.65], ["Rh", 3.79, -7.53, -3.79], ["Rh", 7.54, -3.77, -3.75], ["Rh", 9.43, -1.88, -3.76], ["Rh", 11.3, -0.01, -3.77], ["Rh", 13.21, 1.86, -3.78], ["Rh", 5.66, -7.53, -1.89], ["Rh", 7.54, -5.64, -1.9], ["Rh", 11.29, -1.88, -1.88], ["Rh", 13.22, 0.0, -1.88], ["Rh", 5.66, -9.41, -0.02], ["Rh", 7.55, -7.54, -0.01], ["Rh", 9.43, -5.65, -0.01], ["Rh", 11.3, -3.77, -0.01], ["Rh", 13.2, -1.89, 0.0], ["Rh", 15.1, -0.02, 0.0], ["Rh", 5.67, -11.32, 1.9], ["Rh", 7.55, -9.43, 1.88], ["Rh", 9.43, -7.54, 1.89], ["Rh", 11.32, -5.65, 1.89], ["Rh", 13.21, -3.78, 1.88], ["Rh", 15.1, -1.89, 1.88], ["Rh", 7.54, -11.32, 3.77], ["Rh", 9.44, -9.41, 3.78], ["Rh", 11.33, -7.54, 3.79], ["Rh", 13.2, -5.65, 3.79], ["Rh", 15.09, -3.77, 3.79], ["Rh", 13.2, -7.56, 5.66], ["Rh", 15.09, -5.65, 5.65], ["Rh", 3.79, -3.78, -3.79], ["Rh", 5.66, -1.89, -3.76], ["Rh", 7.55, -0.01, -3.77], ["Rh", 3.79, -5.66, -1.89], ["Rh", 11.3, 1.88, -1.87], ["Rh", 13.19, 3.77, -1.88], ["Rh", 5.65, -5.66, -0.01], ["Rh", 7.56, -3.76, -0.03], ["Rh", 11.3, -0.02, -0.01], ["Rh", 13.19, 1.9, 0.01], ["Rh", 5.65, -7.55, 1.87], ["Rh", 7.54, -5.66, 1.89], ["Rh", 9.43, -3.76, 1.88], ["Rh", 11.32, -1.88, 1.88], ["Rh", 13.21, 0.0, 1.89], ["Rh", 5.65, -9.42, 3.78], ["Rh", 7.56, -7.55, 3.78], ["Rh", 9.44, -5.67, 3.8], ["Rh", 11.33, -3.78, 3.79], ["Rh", 13.21, -1.9, 3.8], ["Rh", 15.09, 0.0, 3.79], ["Rh", 5.65, -11.31, 5.65], ["Rh", 7.56, -9.42, 5.66], ["Rh", 15.09, -1.91, 5.66], ["Rh", 11.33, -7.54, 7.53], ["Rh", 13.2, -5.65, 7.56], ["Rh", 15.09, -3.78, 7.54], ["Rh", 1.89, -3.77, -1.88], ["Rh", 3.78, -1.9, -1.9], ["Rh", 5.66, 0.01, -1.89], ["Rh", 3.79, -3.76, -0.01], ["Rh", 5.67, -1.9, -0.02], ["Rh", 7.55, -0.03, -0.02], ["Rh", 9.43, 1.89, 0.0], ["Rh", 3.78, -5.66, 1.87], ["Rh", 5.66, -3.77, 1.89], ["Rh", 7.56, -1.89, 1.88], ["Rh", 9.43, -0.01, 1.88], ["Rh", 11.31, 1.88, 1.88], ["Rh", 3.77, -7.55, 3.78], ["Rh", 5.66, -5.66, 3.77], ["Rh", 7.55, -3.77, 3.77], ["Rh", 9.44, -1.89, 3.77], ["Rh", 11.32, -0.02, 3.78], ["Rh", 5.66, -7.56, 5.66], ["Rh", 7.56, -5.67, 5.66], ["Rh", 9.44, -3.78, 5.66], ["Rh", 11.32, -1.91, 5.66], ["Rh", 5.65, -9.42, 7.54], ["Rh", 7.55, -7.54, 7.54], ["Rh", 9.46, -5.66, 7.54], ["Rh", 1.9, -1.89, 0.0], ["Rh", 3.78, 0.01, 0.01], ["Rh", 5.66, 1.9, 0.01], ["Rh", 1.88, -3.76, 1.9], ["Rh", 3.76, -1.89, 1.9], ["Rh", 5.66, 0.01, 1.89], ["Rh", 3.76, -3.76, 3.79], ["Rh", 3.77, -5.64, 5.66], ["Rh", 3.76, -7.55, 7.54], ["Rh", 16.96, -1.89, -11.31]]}, "run_times": ["relaxations with the learned potential PET-MAD, and not DFT, 4 runs (208 atoms): 18 to 39 s each on 4 vCPUs (AMD EPYC, Intel Xeon).", "PBEsol relaxation, in VASP, 4 runs (208 atoms): 1,412 to 2,626 s each on 32 vCPUs (AMD EPYC, Intel Xeon).", "r²SCAN single point with optical matrix elements, in VASP, 6 runs (208 atoms): 2,583 to 6,333 s each on 32 vCPUs (AMD EPYC).", "PBEsol single point with optical matrix elements, in VASP, 6 runs (208 atoms): 1,540 to 4,629 s each on 32 vCPUs (AMD EPYC, Intel Xeon).", "LDA single point with optical matrix elements, in VASP, 6 runs (208 atoms): 1,987 to 4,351 s each on 32 vCPUs (AMD EPYC)."]}